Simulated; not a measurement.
{"formula": "YAgSnS3", "space_group": "Pnma", "property": "band gap", "method": {"name": "HSE06, without phonons or spin–orbit coupling, but for the values that name the coupling", "program": "dft", "known_error": "In our tests on 80 compounds of Cu or Ag, HSE06 missed the measured gap by 0.35 eV on average, and was usually too narrow."}, "notes": ["The change that spin–orbit coupling makes to the gap is from HSE06 made self-consistent with it."], "values": {"band_gap_eV": 1.89, "gap_type": "direct", "valence_top_at": "Γ", "conduction_bottom_at": "Γ", "least_direct_gap_eV": 1.89, "band_gap_with_spin_orbit_eV": 1.84, "least_direct_gap_with_spin_orbit_eV": 1.84}, "structure": {"cell": {"a": 8.506, "b": 3.996, "c": 16.629}, "sites": [["Ag", "4c", 0.0953, 0.25, 0.1092], ["Y", "4c", 0.1823, 0.25, 0.4403], ["Sn", "4c", 0.1693, 0.25, 0.7411], ["S", "4c", 0.0986, 0.25, 0.8945], ["S", "4c", 0.1302, 0.25, 0.2772], ["S", "4c", 0.3621, 0.25, 0.0498]], "relaxed_in": "r²SCAN", "starting_structure": "a calculated one from the Open Quantum Materials Database"}, "ground_state": {"method": "r²SCAN", "program": "dft", "energy_above_hull_meV_per_atom": 59, "band_gap_eV": 1.62, "band_gap_with_spin_orbit_eV": 1.57, "magnetic_order": "none"}, "run_times": {"this_property": ["HSE06 single point with band energies (24 atoms, 24 k-points, bands at 6 k-points): 37 s on 32 vCPUs (Intel Xeon).", "HSE06 single point with band energies (24 atoms, 10 k-points, bands at 1 k-point): 15 s on 16 vCPUs (AMD EPYC).", "HSE06+SOC single point with band energies (24 atoms, 10 k-points, bands at 1 k-point): 2.2 min on 32 vCPUs (Intel Xeon).", "Together these used 96 vCPU-minutes."]}}